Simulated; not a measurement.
{"formula": "Ba3CeTe7", "space_group": "Imm2", "property": "relaxed structure and formation energy", "method": {"name": "r²SCAN+rVV10", "program": "dft", "known_error": "On compounds with a large volume per atom in our tests, it missed measured formation enthalpies by 0.06 eV per atom and volumes by 1.7% on average. Its competing phases and elements may have used any of our builds. Put on one zero, their energies agreed within 0.13 meV per atom in nine of ten, but about one magnetic run in fifty ended in another state."}, "notes": ["A learned potential took the relaxation's first steps, and DFT finished it. No distortion of lower symmetry was looked for, except any that an order of spins or orbitals brings, so the crystal may be unstable against one.", "The values with spin–orbit coupling rest on a further run, with no atom moved. All the others leave it out.", "The hull is built from a list of measured and predicted phases of these elements, in the same method. Most of those were relaxed by a learned potential and then loosely by DFT, which in a few left the potential's cell as it was.", "A label such as Ba1 counts that element's sites, in the structure's order.", "The formation energy is relative to bcc Ba, fcc Ce and trigonal Te.", "Our list of phases has no other structure of this formula, so none was compared.", "r²SCAN leaves the 4f electron of trivalent Ce at the Fermi level, which can make an insulator a metal. A partly filled 4f shell has several states in r²SCAN, and a calculation can end in one that is up to 0.1 eV per atom above the lowest."], "caution": "Some of these results are doubtful; see the notes after them.", "structure": {"cell": {"a": 6.231, "b": 13.204, "c": 10.116}, "sites": [["Ba", "2a", 0, 0, 0], ["Ba", "4d", 0, 0.2607, 0.287], ["Ce", "2b", 0, 0.5, 0.9038], ["Te", "2a", 0, 0, 0.3503], ["Te", "4c", 0.278, 0, 0.6921], ["Te", "4d", 0, 0.2651, 0.9422], ["Te", "4d", 0, 0.3958, 0.6121]], "relaxed_in": "r²SCAN+rVV10", "before_relaxation": {"source": "a calculated one, made by putting other elements into a structure from the Materials Project or the Crystallography Open Database and relaxing it with the learned potential PET-OMat", "space_group": "Imm2", "cell": {"a": 6.232, "b": 13.357, "c": 10.2}, "sites": [["Ba", "2a", 0, 0, 0], ["Ba", "4d", 0, 0.2647, 0.2877], ["Ce", "2b", 0, 0.5, 0.9127], ["Te", "2a", 0, 0, 0.3508], ["Te", "4c", 0.258, 0, 0.6912], ["Te", "4d", 0, 0.2646, 0.9446], ["Te", "4d", 0, 0.3959, 0.6212]]}}, "values": {"formation_energy_eV_per_atom": -1.526, "energy_above_hull_meV_per_atom": 60, "cohesive_energy_eV_per_atom": 4.12, "band_gap_eV": 0.49, "gap_is_direct": true, "least_direct_gap_eV": 0.49, "density_g_per_cm3": 5.77, "volume_Å3_per_atom": 37.83, "magnetic_order": "none", "formation_energy_with_spin_orbit_eV_per_atom": -1.525, "band_gap_with_spin_orbit_eV": 0.44, "least_direct_gap_with_spin_orbit_eV": 0.44, "dimensions_of_bonding": 3, "is_polar": true, "nearest_neighbours_Å": {"Te–Te": 2.75, "Ce–Te": 3.13, "Ba–Te": 3.49}, "neighbours": {"Ba1": "9 Te at 3.54 to 3.59 Å", "Ba2": "9 Te at 3.49 to 4.14 Å", "Ce": "8 Te at 3.13 to 3.26 Å", "Te1": "2 Ce at 3.16 Å (160° apart) and 3 Ba (2 at 3.50 and 1 at 3.54 Å)", "Te2": "1 Te at 2.77 Å, 1 Ce at 3.23 Å and 3 Ba (1 at 3.56 and 2 at 3.58 Å)", "Te3": "1 Ce at 3.13 Å and 4 Ba (1 at 3.49, 2 at 3.51 and 1 at 3.55 Å)", "Te4": "1 Te at 2.75 Å, 1 Ce at 3.26 Å and 5 Ba (2 at 3.59, 1 at 3.74 and 2 at 4.14 Å)"}, "lowest_mixture_of_other_formulas": [{"formula": "BaTe", "space_group": "Fm-3m", "share_of_atoms": 0.364, "formation_energy_eV_per_atom": -2.114, "structure_is_from": "the Materials Project"}, {"formula": "CeTe3", "space_group": "Cmcm", "share_of_atoms": 0.364, "formation_energy_eV_per_atom": -1.173, "structure_is_from": "the Materials Project"}, {"formula": "BaTe2", "space_group": "I4/mcm", "share_of_atoms": 0.273, "formation_energy_eV_per_atom": -1.433, "structure_is_from": "the Materials Project"}], "energy_above_that_mixture_meV_per_atom": 60}, "notes_on_the_results": {"notes": ["With a gap as narrow as this crystal's, r²SCAN+rVV10 can put the wrong valley lowest, as it does in Ge.", "Through its 9 Te, Ba1 shares faces with 6 Ba and 2 Ce, edges with 2 Ba, and corners with 4 Ba and 4 Ce. Through its 9 Te, Ba2 shares faces with 3 Ba and 3 Ce, edges with 7 Ba, and corners with 3 Ba and 1 Ce. Through its 8 Te, Ce shares faces with 8 Ba, and corners with 6 Ba and 2 Ce.", "No moments survive from a start with parallel spins.", "The band gap is direct, at a point near k = (0.5, 0, 0). The conduction bands are as low at the zone-boundary point k = (0.5, 0.5, 0), to within 0.01 eV. Here k is in the reciprocal axes of the conventional cell.", "In r²SCAN+rVV10, a gap as narrow as this crystal's is often half the real one, or less.", "Its Ce comes out tetravalent, with no moment, which is doubtful in a compound without N, O, F or Cl: in our tests Ce was trivalent in all 30 such compounds that had a gap and a measured structure, though most of their formulas ask for that. So the real crystal, if it exists, may have moments on Ce, and then a narrower gap or none, whatever the method's usual error."]}, "run_times": {"relaxation_and_ground_state": ["r²SCAN+rVV10 single point, 3 runs (11 atoms): from 11 s (32 k-points) to 38 s (128 k-points) on 4 vCPUs, summing to 64 s.", "r²SCAN+rVV10 relaxation, 2 runs (11 atoms): 65 s (96 k-points, 4 steps) and 76 s (45 k-points, 7 steps) on 4 vCPUs (Intel Xeon).", "r²SCAN+rVV10 single point with band energies (11 atoms, 72 k-points, bands at 72 k-points): 3 s on one H100 GPU.", "r²SCAN+rVV10 single point with band energies (11 atoms, 72 k-points, bands at 23 k-points): 20 s on 4 vCPUs (AMD EPYC 9R45).", "r²SCAN+rVV10+SOC single point with band energies (11 atoms, 32 k-points, bands at 10 k-points): 56 s on 4 vCPUs (Intel Xeon 6975P-C).", "Together these used 19 vCPU-minutes and 3 s of an H100."]}}